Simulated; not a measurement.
{"formula": "Sr2RhPdBi4", "space_group": "Amm2", "property": "plasma frequency and Fermi velocity", "method": {"name": "r²SCAN+rVV10", "program": "The DFT code and BoltzTraP2 26.3.1", "known_error": "In our tests on 28 metals, its plasma frequencies missed the measured ones by 13% in the median and were mostly too high, most of all in the magnets Fe and FeSn, at 1.7 and 2.6 times the measured."}, "notes": ["BoltzTraP2 interpolated the bands from 1050 irreducible k-points. The sums over the Fermi surface are at 300 K, without spin–orbit coupling. The plasma frequency is Drude's, unscreened. All electrons are taken to have one mean free path λ, which isn't calculated. Correlations that make electrons heavier are left out."], "values": {"plasma_frequency_eV": 3.06, "rms_fermi_velocity_1e5_m_per_s": 5.15, "resistivity_times_mean_free_path_1e-16_ohm_m2": 29.2, "lowest_plasma_frequency_eV": 1.86, "highest_plasma_frequency_eV": 3.81, "resistivity_times_mean_free_path_along_best_axis_1e-16_ohm_m2": 20.6, "resistivity_times_mean_free_path_along_worst_axis_1e-16_ohm_m2": 68.3}, "structure": {"cell": {"a": 5.031, "b": 4.79, "c": 19.13}, "sites": [["Sr", "2a", 0, 0, 0], ["Sr", "2b", 0.5, 0, 0.2172], ["Rh", "2a", 0, 0, 0.7955], ["Pd", "2b", 0.5, 0, 0.4283], ["Bi", "2a", 0, 0, 0.3607], ["Bi", "2a", 0, 0, 0.6585], ["Bi", "2b", 0.5, 0, 0.5674], ["Bi", "2b", 0.5, 0, 0.8555]], "relaxed_in": "r²SCAN+rVV10", "starting_structure": "a calculated one from the Open Quantum Materials Database"}, "ground_state": {"method": "r²SCAN+rVV10", "program": "dft", "energy_above_hull_meV_per_atom": 51, "magnetic_order": "none"}, "notes_on_the_results": {"notes": ["The plasma frequency is 3.81 eV along b, 3.18 along a and 1.86 along c, with a root mean square of 3.06. On their own k-mesh, these sums have 0.39 states per eV and atom at the Fermi level.", "The resistivity times λ is 20.6 × 10⁻¹⁶ Ω m² along b, 25.2 along a and 68.3 along c, with a harmonic mean of 29.2."]}, "run_times": {"this_property": ["r²SCAN+rVV10 single point with band energies, 7 runs (8 atoms, 216 k-points): from 14 s (bands at 65 k-points) to 46 s (bands at 1,050 k-points) on 16 vCPUs (AMD EPYC), summing to 3.1 min.", "BoltzTraP2, band interpolation and Boltzmann transport, 4 runs (8 atoms, 5 bands): from 3 s (190 irreducible k-points) to 7 s (1,050 irreducible k-points) on 4 vCPUs (AMD EPYC), summing to 18 s.", "Together these used 51 vCPU-minutes."]}}